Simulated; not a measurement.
{"material": "amorphous SiO₂/largely crystalline HfO₂ with an oxide layer of 50% Ac and 50% Zr", "family": "dipole layers between amorphous silica and largely crystalline hafnia", "design": {"dopant": "Zr", "codopant": "Ac", "share": 50}, "added_cations_1e14_per_cm2": {"Ac": 3.63, "Zr": 3.63}, "method": "Learned potentials made this structure. NEP89 quenched the two films, and PET-MAD relaxed them, and then, with every mass set to 25 u, melted the middle of the stack at 5000 K, held it at 3200 K for 4.5 ps, cooled it to 1400 K in 9 ps and then to 100 K, and relaxed it. r²SCAN at 500 eV (PAW, Γ point, dipole correction) then relaxed it for up to 12 steps, towards 0.12 eV/Å. Atoms tagged 0 stayed where the potentials put them, and those tagged 2 moved as one body. The undoped stacks' and crystalline oxides' values were calculated beforehand in the DFT code, with the same PAW files. A threshold shift is the vacuum step of a blank, which is the same stack with a layer of HfO₂, less this stack's.", "check_against_measurements": "This method missed its check: for six elements, differences between mean shifts were 0.32 V off, where 0.25 was allowed and predicting no change gives 0.44. That supports a large change's direction, and not its size. The other quantities are unchecked. No measured shift was compared for Ac. No measured shift was compared for Zr.", "limits": "There is no silicon channel, gate metal or fixed charge, and the layer was put at the interface by hand. The potentials have no explicit long-range electrostatics. PET-MAD's energies favour large dipoles more than r²SCAN's do, so it probably exaggerates differences between layers. The slab's free faces can set its gap. The melt's height is fixed by an assumed volume for each oxide, which the added thickness mostly repeats.", "note": "This is one small glass. Its step scatters from glass to glass by 0.6 to 1.2 V, depending on the layer, so only the mean of many is a prediction. A state's shares are as the DFT code divides it among the atoms, and another division would give other shares.", "zero_of_the_shifts": "The blank only adds HfO₂ to HfO₂, which should shift nothing, yet its vacuum step lies 0.26 ± 0.05 V from that of the stack with no layer, for an unknown cause. So the zero of these shifts is unsure by about that much, and those from the blank were mostly more negative than the measured ones.", "threshold_shift_of_all_cells_V": {"mean": -0.488, "standard_error": 0.071, "cells": 126, "mean_from_the_stack_with_no_layer": -0.225}, "r2SCAN": {"vacuum_step_hafnia_less_silica_eV": -1.669, "slab_gap_eV": 3.758, "highest_filled_state_shares": {"Si": 0.02, "O": 0.93, "Hf": 0.0, "Ac": 0.04, "Zr": 0.0}, "lowest_empty_state_shares": {"Si": 0.0, "O": 0.39, "Hf": 0.61, "Ac": 0.0, "Zr": 0.0}, "threshold_shift_V": -0.636, "largest_force_left_eV_per_angstrom": 0.155, "dopants": {"Ac": {"effective_coordination_number": 5.32, "oxygen_bond_angstrom": 2.523, "share_of_its_oxygens_on_Si": 0.62, "share_of_its_oxygens_on_Hf": 0.29}, "Zr": {"effective_coordination_number": 5.45, "oxygen_bond_angstrom": 2.089, "share_of_its_oxygens_on_Si": 0.25, "share_of_its_oxygens_on_Hf": 0.6}}, "Si_O_Si_bridges": 42, "oxygens_on_one_Si": 12, "O_O_bonds": 0}, "structure_from_the_learned_potentials": {"cell_angstrom": [10.5, 10.5, 30.0], "elements": "Si O Si Si Si O O Si O O Si O O O O O Si O Si O O O O Si O Si Si O O O O Si O O O Si Si Si O O O Si Si Si Si O Si O O O O O O Si O O Si O O O O O O O O O Si O O Si O O Hf Hf O O O O Hf O Hf O O O O O O O Hf O O O O Hf Hf O O O Hf Hf O O Hf Hf O O O Hf O O O O O O O Hf Hf O Hf O O O O O O O O Hf O Hf O Hf Hf O O Hf O Hf O Hf O Hf Hf O O O O Ac O Ac O O Zr O O O O O Ac Zr O Ac Zr Zr O O", "tags": "0001010000011000011101010110001101000011101101101010110000110100111010112122212111221112112122221221222122112211222122111122111212112112212211111111111111111111111111", "positions_angstrom": [[4.517, 4.554, 6.452], [3.075, 4.313, 7.145], [4.161, 9.939, 6.469], [8.07, 10.358, 12.337], [8.043, 7.101, 6.534], [4.28, 0.448, 10.502], [4.951, 3.144, 5.795], [3.866, 0.668, 8.95], [1.1, 3.578, 8.812], [8.564, 9.489, 8.9], [5.426, 1.963, 6.812], [9.082, 9.421, 11.452], [9.727, 0.859, 15.18], [9.339, 2.092, 8.54], [1.422, 2.11, 6.704], [8.844, 5.83, 5.938], [1.598, 0.598, 7.285], [3.442, 0.397, 17.533], [5.022, 9.954, 11.554], [7.27, 7.84, 10.593], [9.036, 8.365, 6.596], [7.074, 4.633, 14.162], [6.899, 2.22, 7.378], [0.088, 6.316, 13.902], [2.257, 0.732, 8.763], [5.885, 7.16, 11.01], [8.707, 8.437, 10.219], [7.51, 6.721, 8.032], [4.508, 1.939, 8.166], [8.569, 0.456, 6.643], [1.367, 3.207, 12.408], [10.149, 5.728, 11.074], [5.689, 4.797, 7.558], [9.849, 5.996, 15.328], [2.621, 10.382, 6.249], [6.006, 6.187, 8.331], [9.541, 4.578, 6.653], [8.461, 1.982, 7.158], [5.716, 9.135, 15.296], [5.578, 6.075, 9.864], [9.684, 7.076, 10.245], [9.264, 9.726, 7.433], [6.166, 5.968, 13.891], [4.416, 9.96, 14.647], [1.624, 3.633, 7.259], [1.837, 9.928, 19.465], [7.18, 4.058, 15.701], [5.227, 0.574, 5.997], [4.839, 8.39, 11.137], [0.638, 4.596, 6.394], [3.551, 4.582, 12.423], [5.017, 7.252, 7.61], [1.836, 1.876, 15.088], [7.262, 8.692, 14.938], [9.304, 4.631, 8.287], [4.519, 5.859, 5.46], [5.155, 7.275, 5.983], [0.322, 10.137, 7.478], [5.961, 6.283, 12.348], [3.237, 9.044, 15.257], [6.736, 7.377, 5.6], [9.634, 5.758, 12.645], [4.384, 8.617, 5.562], [4.37, 9.854, 8.108], [1.279, 5.658, 11.164], [9.704, 4.163, 10.632], [1.978, 4.694, 12.303], [8.979, 3.137, 6.137], [8.118, 8.528, 16.293], [10.008, 3.449, 9.172], [4.336, 10.074, 13.029], [0.371, 7.864, 13.768], [3.694, 3.191, 23.019], [2.046, 6.754, 20.238], [8.937, 1.78, 22.534], [3.696, 1.818, 24.494], [1.947, 4.309, 22.717], [10.416, 0.331, 20.602], [0.195, 3.194, 23.015], [9.22, 5.459, 18.616], [5.478, 1.602, 20.487], [0.246, 3.037, 17.283], [5.443, 1.78, 22.533], [3.692, 7.078, 24.464], [1.987, 2.544, 19.165], [0.215, 8.094, 20.612], [7.179, 0.37, 20.768], [1.949, 9.565, 22.705], [5.377, 6.789, 20.37], [7.081, 7.158, 14.481], [7.195, 4.639, 24.538], [1.959, 5.147, 18.762], [3.691, 4.636, 24.54], [0.198, 8.448, 22.986], [5.443, 5.787, 24.103], [8.943, 4.306, 22.723], [5.561, 0.205, 18.859], [3.7, 9.874, 24.524], [8.947, 0.524, 24.111], [10.452, 9.429, 18.914], [5.442, 4.306, 22.727], [0.197, 4.639, 24.532], [7.197, 8.445, 22.99], [3.675, 4.044, 19.14], [0.194, 7.078, 24.457], [5.44, 7.034, 22.511], [3.931, 3.014, 20.859], [9.099, 6.696, 20.429], [5.452, 9.563, 22.708], [1.947, 7.038, 22.507], [5.237, 5.403, 18.671], [2.855, 7.69, 18.504], [7.192, 1.82, 24.495], [0.199, 9.876, 24.524], [0.196, 1.82, 24.484], [8.812, 1.587, 20.444], [3.699, 8.446, 22.987], [7.192, 7.079, 24.466], [7.149, 4.306, 18.918], [3.773, 8.188, 20.843], [7.148, 2.989, 20.849], [3.489, 3.228, 17.103], [8.939, 7.035, 22.508], [7.201, 9.875, 24.529], [7.22, 5.686, 20.345], [3.676, 5.627, 20.617], [8.744, 0.148, 18.744], [1.946, 5.787, 24.096], [8.701, 8.03, 18.889], [7.192, 3.192, 23.02], [0.061, 2.874, 20.821], [7.146, 9.437, 19.308], [8.944, 5.786, 24.098], [0.212, 8.063, 17.271], [7.088, 8.177, 20.88], [5.45, 0.524, 24.112], [1.95, 1.782, 22.532], [0.253, 4.007, 19.111], [8.947, 9.564, 22.706], [1.95, 0.524, 24.109], [3.744, 0.451, 20.651], [1.774, 1.159, 20.588], [3.761, 9.535, 19.144], [5.534, 8.158, 18.735], [7.321, 5.198, 16.9], [0.436, 0.346, 17.447], [8.5, 3.155, 15.736], [3.734, 3.307, 14.386], [4.58, 0.992, 15.136], [0.813, 9.548, 15.241], [7.136, 0.948, 16.816], [5.581, 2.84, 18.774], [1.931, 1.866, 17.058], [8.693, 2.872, 18.805], [6.574, 10.375, 11.673], [5.824, 3.232, 15.951], [1.44, 5.365, 13.803], [8.666, 1.312, 12.473], [4.349, 7.094, 16.708], [9.084, 1.506, 16.921], [7.896, 9.608, 13.8], [9.944, 2.768, 13.685], [9.13, 6.853, 16.981], [5.296, 1.507, 17.064], [0.282, 5.583, 20.589], [4.818, 5.786, 14.77]]}, "structure_after_r2SCAN": {"cell_angstrom": [10.5, 10.5, 30.0], "elements": "Si O Si Si Si O O Si O O Si O O O O O Si O Si O O O O Si O Si Si O O O O Si O O O Si Si Si O O O Si Si Si Si O Si O O O O O O Si O O Si O O O O O O O O O Si O O Si O O Hf Hf O O O O Hf O Hf O O O O O O O Hf O O O O Hf Hf O O O Hf Hf O O Hf Hf O O O Hf O O O O O O O Hf Hf O Hf O O O O O O O O Hf O Hf O Hf Hf O O Hf O Hf O Hf O Hf Hf O O O O Ac O Ac O O Zr O O O O O Ac Zr O Ac Zr Zr O O", "tags": "0001010000011000011101010110001101000011101101101010110000110100111010112122212111221112112122221221222122112211222122111122111212112112212211111111111111111111111111", "positions_angstrom": [[4.517, 4.554, 6.452], [3.075, 4.313, 7.145], [4.161, 9.939, 6.469], [8.166, 10.596, 12.166], [8.043, 7.101, 6.534], [4.287, 0.474, 10.497], [4.951, 3.144, 5.795], [3.866, 0.668, 8.95], [1.1, 3.578, 8.812], [8.564, 9.489, 8.9], [5.426, 1.963, 6.812], [9.12, 9.496, 11.42], [9.96, 1.436, 15.021], [9.339, 2.092, 8.54], [1.422, 2.11, 6.704], [8.844, 5.83, 5.938], [1.598, 0.598, 7.285], [3.858, 0.934, 17.52], [5.111, 10.042, 11.549], [7.303, 7.876, 10.566], [9.036, 8.365, 6.596], [7.442, 5.062, 14.162], [6.899, 2.22, 7.378], [0.197, 6.809, 13.796], [2.257, 0.732, 8.763], [5.923, 7.209, 11.001], [8.732, 8.486, 10.22], [7.51, 6.721, 8.032], [4.508, 1.939, 8.166], [8.569, 0.456, 6.643], [1.4, 3.708, 12.782], [10.264, 5.858, 11.0], [5.689, 4.797, 7.558], [10.071, 6.376, 15.252], [2.621, 10.382, 6.249], [6.006, 6.187, 8.331], [9.541, 4.578, 6.653], [8.461, 1.982, 7.158], [5.958, 9.38, 15.242], [5.562, 6.138, 9.854], [9.735, 7.161, 10.154], [9.264, 9.726, 7.433], [6.463, 6.333, 13.809], [4.691, 10.297, 14.661], [1.624, 3.633, 7.259], [2.164, 10.554, 19.334], [7.476, 4.535, 15.724], [5.227, 0.574, 5.997], [4.903, 8.454, 11.225], [0.638, 4.596, 6.394], [3.657, 4.911, 12.37], [5.017, 7.252, 7.61], [2.35, 2.051, 15.142], [7.502, 9.054, 14.768], [9.304, 4.631, 8.287], [4.519, 5.859, 5.46], [5.155, 7.275, 5.983], [0.322, 10.137, 7.478], [6.093, 6.25, 12.266], [3.486, 9.466, 15.339], [6.736, 7.377, 5.6], [9.8, 6.014, 12.583], [4.384, 8.617, 5.562], [4.37, 9.854, 8.108], [1.38, 5.799, 11.024], [9.778, 4.251, 10.634], [2.09, 5.111, 12.359], [8.979, 3.137, 6.137], [8.344, 8.798, 16.112], [10.008, 3.449, 9.172], [4.512, 10.298, 13.041], [0.222, 8.386, 13.685], [4.032, 3.761, 22.965], [2.367, 7.272, 20.201], [9.275, 2.35, 22.48], [4.034, 2.388, 24.44], [2.285, 4.879, 22.663], [10.764, 0.865, 20.565], [0.533, 3.764, 22.961], [9.539, 5.963, 18.581], [5.813, 2.134, 20.434], [0.601, 3.501, 17.266], [5.78, 2.35, 22.479], [4.03, 7.648, 24.41], [2.334, 3.078, 19.149], [0.564, 8.644, 20.538], [7.533, 0.92, 20.713], [2.287, 10.135, 22.651], [5.706, 7.325, 20.312], [7.371, 7.651, 13.988], [7.532, 5.209, 24.484], [2.29, 5.675, 18.704], [4.029, 5.206, 24.486], [0.536, 9.019, 22.932], [5.78, 6.357, 24.049], [9.281, 4.876, 22.669], [5.901, 0.713, 18.861], [4.038, 10.445, 24.47], [9.285, 1.094, 24.057], [10.816, 9.934, 18.784], [5.78, 4.876, 22.673], [0.534, 5.209, 24.478], [7.535, 9.015, 22.936], [3.999, 4.557, 19.073], [0.532, 7.648, 24.403], [5.778, 7.604, 22.457], [4.282, 3.563, 20.812], [9.435, 7.244, 20.361], [5.79, 10.133, 22.654], [2.285, 7.608, 22.453], [5.572, 5.909, 18.678], [3.108, 8.253, 18.534], [7.53, 2.391, 24.441], [0.537, 10.446, 24.47], [0.534, 2.39, 24.43], [9.17, 2.104, 20.384], [4.036, 9.016, 22.933], [7.53, 7.649, 24.412], [7.48, 4.823, 18.921], [4.112, 8.741, 20.817], [7.476, 3.548, 20.802], [3.773, 3.766, 17.042], [9.276, 7.605, 22.454], [7.539, 10.446, 24.475], [7.56, 6.243, 20.318], [4.0, 6.168, 20.575], [9.126, 0.653, 18.706], [2.284, 6.357, 24.042], [9.031, 8.547, 18.81], [7.53, 3.762, 22.966], [0.393, 3.423, 20.773], [7.494, 9.971, 19.243], [9.282, 6.356, 24.044], [0.511, 8.571, 17.159], [7.432, 8.742, 20.827], [5.787, 1.094, 24.058], [2.288, 2.352, 22.478], [0.593, 4.522, 19.037], [9.285, 10.134, 22.652], [2.288, 1.094, 24.055], [4.072, 0.988, 20.631], [2.104, 1.697, 20.552], [4.088, 10.072, 19.122], [5.839, 8.673, 18.689], [7.583, 5.675, 16.89], [0.74, 0.805, 17.272], [8.802, 3.651, 15.76], [4.016, 3.63, 14.306], [5.042, 1.316, 15.075], [1.081, 10.14, 15.002], [7.502, 1.341, 16.818], [5.913, 3.341, 18.71], [2.295, 2.302, 17.052], [9.008, 3.377, 18.754], [6.656, 10.483, 11.529], [6.147, 3.646, 15.882], [1.688, 6.138, 13.633], [8.751, 1.556, 12.065], [4.562, 7.524, 16.688], [9.446, 2.004, 16.829], [8.031, 10.161, 13.751], [9.655, 3.262, 13.379], [9.487, 7.319, 16.904], [5.676, 1.951, 17.002], [0.604, 6.121, 20.545], [5.19, 6.201, 14.782]]}, "run_times": ["melt and quench of 2 cells with the learned potential PET-MAD, 64 runs (166 atoms): 3,029 to 5,940 s each on 4 vCPUs (AMD EPYC, Intel Xeon).", "r²SCAN relaxation, 128 runs (166 atoms): 300 to 3,095 s each on 16 vCPUs (AMD EPYC, Intel Xeon).", "HSE06 single point, 4 runs (166 atoms): 790 to 1,558 s each on 16 vCPUs (AMD EPYC, Intel Xeon)."]}